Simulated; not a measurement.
{"formula": "La4RhGa12", "space_group": "Im-3m", "property": "orbital make-up of the electronic states", "method": {"name": "r²SCAN, with Löwdin's projections of the states", "program": "our DFT code", "known_error": "In our tests on 61 crystals, our DFT code and VASP agreed within 0.05 eV on a centre and 1 point on a share nine times in ten, but another choice of orbitals often changes a share by 10 to 60% of itself, and typically moves a centre by 0.1 eV, or by 0.3 for an early metal's d and 0.7 for a metal's p."}, "notes": ["Our DFT code projects the states on free atoms' orbitals, made orthogonal by Löwdin's method, and our own script averages over energy, so counts and shares are approximate.", "A shell's centre is the mean energy of the middle 80% of its filled states, over all its element's atoms, and its marks are the means around their 10% and 90% points. Its count includes its share of the bonds, so a formally empty shell has one too.", "Energies are from the Fermi level, and states are counted down to −12 eV, or −17 for La 5d, Ga 4s and Ga 4p. A shell may have gaps between its marks, so its centre is a mean and needn't be a level. Weight in a distant band can pull a mark far out, and the centre too.", "Densities of states are of both spins, and are converged to about 5%, except beside narrow peaks and in dips. Those at the Fermi level are averaged over about 0.1 eV, so beside a steep edge they take in its tail.", "The rest of the states lies in shells that aren't named, such as most elements' outer s, or in no orbital, as between the atoms. Most metals' empty p shells aren't projected on, so their neighbours' counts and shares take in part of that weight.", "The d shell of La is wide enough to take in part of the neighbours' states, so its weight in the filled states and at the Fermi level can be too high.", "The f shell of La is empty in the free atom, so its count is mixed in from other states, and its weight in the filled states and at the Fermi level depends much on the projection."], "structure": {"cell": {"a": 8.876}, "sites": [["La", "8c", 0.25, 0.25, 0.25], ["Rh", "2a", 0, 0, 0], ["Ga", "12d", 0.25, 0, 0.5], ["Ga", "12e", 0.2921, 0, 0]], "relaxed_in": "r²SCAN", "starting_structure": "a calculated one from the Alexandria database"}, "values": {"filled_shells": {"La 5d": {"electrons_per_atom": 2.5, "centre_eV": -2.44, "lower_mark_eV": -6.5, "upper_mark_eV": -0.4}, "La 4f": {"electrons_per_atom": 0.2, "centre_eV": -1.42, "lower_mark_eV": -4.8, "upper_mark_eV": -0.2}, "Rh 4d": {"electrons_per_atom": 8.3, "centre_eV": -2.33, "lower_mark_eV": -3.9, "upper_mark_eV": -1.0}, "Ga 4s": {"electrons_per_atom": 1.1, "centre_eV": -5.83, "lower_mark_eV": -8.7, "upper_mark_eV": -2.8}, "Ga 4p": {"electrons_per_atom": 1.9, "centre_eV": -2.87, "lower_mark_eV": -9.7, "upper_mark_eV": -0.5}}, "states_at_the_fermi_level_per_eV_per_atom": 0.37, "mean_states_per_eV_per_atom_in_ranges_from_the_fermi_level": {"−1.5 to 0 eV": 0.61, "−0.3 to 0 eV": 0.51, "0 to 0.3 eV": 0.32, "0 to 1.5 eV": 0.36}, "shares_at_the_fermi_level_percent": {"Ga 4p": 47, "La 5d": 25, "Ga 4s": 11, "Rh 4d": 7, "La 4f": 6, "the rest": 3}, "states_at_the_fermi_level_per_eV_per_atom_of_its_element": {"La 5d": 0.39, "La 4f": 0.098, "Rh 4d": 0.45, "Ga 4s": 0.057, "Ga 4p": 0.25}}, "ground_state": {"method": "r²SCAN", "program": "our DFT code", "energy_above_hull_meV_per_atom": 97, "magnetic_order": "none"}, "notes_on_the_results": {"notes": ["Within 1.5 eV of the Fermi level the density of states, per eV and atom and averaged over about 0.1 eV, is highest (0.81) at −1.25 eV. Within 1.5 eV of the Fermi level it is lowest (0.25) at +0.50 eV."]}, "run_times": {"this_property": ["Our DFT code, r²SCAN single point with density of states (17 atoms, 6×6×6 k-mesh, 11×11×11 k-mesh for the density of states): 38 s on 16 vCPUs (Intel Xeon)."]}}